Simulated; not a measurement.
{"formula": "La2ScNi3Ge4", "space_group": "P-4m2", "property": "optical response and colour of a metal", "method": {"name": "r²SCAN", "program": "dft", "known_error": "In our tests on 21 metals, its reflectance near 633 nm missed the measured one by 4 percentage points in the median, but by 19 to 28 in copper, TiN and AuAl₂, and in an earlier test by 38 in VN."}, "notes": ["The spectrum is that of independent particles, without local fields or spin–orbit coupling. The free electrons' damping isn't calculated, but taken as 0.1 eV. The transitions between bands are smeared by 0.1 eV, and their lifetimes, which would smooth peaks and dips, are left out.", "A reflectance is a flat surface's at normal incidence, and the colour is that of its mirror reflection in daylight. They and ε are means over polarisations. The film is free-standing and has that mean ε, and the sunlight is AM1.5G. The sphere is far smaller than the wavelength, and a value for a range is a mean over photon energy.", "r²SCAN misplaces the f levels of La, so the transitions from or to them are unreliable.", "The lowest plasmon is taken as the first energy at which ε₁ rises through zero with an ε₂ under 2, or under 5 if that zero is sharp. The strongest peak of energy loss can lie far higher. Over 8 eV ε₁ often grazes zero, so the plasmon can be many eV wide, and another zero could have counted. Its energy hasn't been tested against measurement."], "structure": {"cell": {"a": 4.194, "c": 10.58}, "sites": [["La", "2g", 0, 0.5, 0.269], ["Sc", "1a", 0, 0, 0], ["Ni", "1b", 0.5, 0.5, 0], ["Ni", "2g", 0, 0.5, 0.6119], ["Ge", "1c", 0.5, 0.5, 0.5], ["Ge", "1d", 0, 0, 0.5], ["Ge", "2g", 0, 0.5, 0.8435]], "relaxed_in": "r²SCAN", "starting_structure": "a calculated one from the Alexandria database"}, "values": {"unscreened_plasma_energy_of_free_electrons_eV": 3.3, "least_unscreened_plasma_energy_over_polarisations_eV": 1.51, "polarisation_of_plasmon_and_onset": "across c", "lowest_plasmon_eV": 14.79, "interband_onset_eV": null, "reflectance_percent": {"450 nm": 45, "550 nm": 44, "633 nm": 46, "650 nm": 47}, "permittivity_at_633_nm": {"ε1": 2.1, "ε2": 14}, "interband_ε2": {"0.5 eV": 50, "0.75 eV": 23, "1 eV": 20, "1.25 eV": 24, "1.5 eV": 21, "2 eV": 14, "3 eV": 12, "5 eV": 9.6}, "colour_CIELAB": {"L*": 73, "a*": 1, "b*": 0, "C*": 1}, "sunlight_absorbed_by_an_opaque_piece_percent": 48, "daylight_through_a_10_nm_film_percent": 31, "width_of_hyperbolic_range_eV": 0.0, "absorption_of_a_small_sphere_in_water_um2_per_um3": {"400 to 700 nm": 16, "700 to 1350 nm": 6.5}, "mean_interband_ε2_from_800_to_2500_nm": 25}, "ground_state": {"method": "r²SCAN", "program": "dft", "energy_above_hull_meV_per_atom": 87, "magnetic_order": "none"}, "notes_on_the_results": {"notes": ["The free electrons' plasma energy is 3.30 eV (3.9 across c and 1.5 along c). The plasmon is given for light polarised across c, where the crystal conducts best. That polarisation's ε₁ first rises through zero at 1.12 eV, but with an ε₂ of 21 that is too damped to count as a plasmon. The lowest zero that is sharp, or has little loss, is the plasmon at 14.79 eV.", "For light polarised across c, the ε₂ of the transitions between bands is already over 1 at 0.3 eV, the lowest energy that is looked at, so no onset is given. A clear window, in which it stays under 1 just above the plasmon, is looked for only where the plasmon lies under 5 eV.", "The absorption of a small sphere of it in water has no strong, clear peak between 0.5 and 5 eV, but rises to 54 μm² per μm³ by 5 eV. The sphere's plasmon needs ε₁ near −3.5 and a small ε₂.", "From 3.82 eV to 4.73 eV, ε₁ is negative for one polarisation and positive for another, and that is the widest of several such stretches. But to count as hyperbolic it has to be larger in size than ε₂ in both, and no such range is 0.05 eV wide. Within that stretch it comes nearest at 4.08 eV, where ε is 2.6 + 10i across c and −2.6 + 11i along c."]}, "run_times": {"this_property": ["r²SCAN single point with independent-particle optics (10 atoms, 324 k-points, 162-point k-mesh for the optics, 172 bands, k·p interpolation between the k-points): 4.7 min on 4 vCPUs (Intel Xeon)."]}}